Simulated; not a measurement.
{"property": "adsorption energy", "adsorbate": "BCl3", "adsorbate_name": "boron trichloride", "adsorbate_formula": "BCl3", "surface": "bare TaC(100)", "series": ["Adsorption of BCl3 on the bare (100) faces of cubic nitrides and carbides, changing the compound"], "definition": "The energy of the slab with one adsorbate, less those of the relaxed clean slab and the free adsorbate, so that a negative one means binding. It has no zero-point, thermal or spin–orbit term.", "method": "Plane-wave PAW DFT, with a dipole correction and Gaussian smearing of 0.2 eV, extrapolated to none. r²SCAN+rVV10 relaxed the slabs at a cutoff of 570 eV with a shifted 3×3 mesh, and their energies are single points with a shifted 4×4 mesh. rev-vdW-DF2 and vdW-DF2 each relaxed the lowest structure and its references again, with no search of its own (so a looser form may be lower in it) and with the slab scaled to its own lattice, at 510 eV (570 for vdW-DF2). The free adsorbate is in a box, at Γ with 0.01 eV of smearing. The DFT code's cutoffs are the middle of a smooth edge, and its single points have its search for lower electronic states. The slab's runs have no spin.", "slab": "The slab was cut from the bulk crystal, with 4 atomic layers. The lowest 2 are held at the bulk's places. Its cell has 52 Ta and 52 C, and one adsorbate on one side, which is 0.78 per nm².", "search": "The learned potential PET-MAD with D3 and another learned potential proposed poses from 208 starts and 48 further moves. DFT took a few steps in 5 trials, and went on to relax 2. The search was for the whole molecule, and didn't look for its reactions, whose products may lie much lower. Starts were put in contact, so a barrier may lie between the gas and a structure here.", "known_errors": "Against 5 measured energies of small molecules on RuO₂, IrO₂ and TiN, r²SCAN+rVV10 failed our check. It missed them by 0.47 eV on average (41% of their mean), mostly binding too strongly. The other methods' errors in the energies were 31% in rev-vdW-DF2, 17% in vdW-DF2 and 36% in RPBE. None of those adsorbates had B or Cl. Against the RPA on its own structures, on Cu, Ru, Mo and TiN, r²SCAN+rVV10 bound molecules more strongly by 0.42 eV on average (44%, in 38 cases), and atoms and radicals by 0.45 eV (12%, in 17). rev-vdW-DF2 did so by 21% and 13%. In 70 random cases, two searches that were at least as thorough as this one differed by over 0.05 eV in five (by up to 1.2 eV, or about 50%), and in a sixth only one of them found a minimum with the molecule whole. So a lower structure is missed in a few per cent or more. In 25 cases, 1.3 to 2 times the area moved the energy by 0.02 eV on average (1%), and 0.19 at most. On ten metallic faces two more held layers moved CO's and O's energies by 0.06 eV on average (2%), and by 0.13 at most.", "adsorption_energy_eV": {"r²SCAN+rVV10": -2.24, "rev-vdW-DF2": -2.0, "vdW-DF2": null}, "why_null": {"vdW-DF2": "It didn't keep this form in that functional. It is split into BCl2 (bonded to the surface's C and Ta) and Cl (bonded to the surface's Ta). Within the adsorbate 1 B–Cl bond opened."}, "agreement": "The 2 functionals agree on the sign. They span 0.24 eV, or 11% of r²SCAN+rVV10's value.", "log10_of_the_desorption_rate_per_s": {"about": "Only an estimate, which takes the binding energy for the barrier. Its prefactor of 1e16 per second is assumed, and could be off by two or three powers of ten. Each 0.1 eV of error in the energy is about another, and r²SCAN+rVV10 mostly binds too strongly, so the true rate is probably higher, and may lie outside the range. A reaction may come first.", "150 °C": {"r²SCAN+rVV10": -11, "range_over_the_functionals": [-11, -8]}, "300 °C": {"r²SCAN+rVV10": -4, "range_over_the_functionals": [-4, -2]}}, "in_r²SCAN+rVV10": {"geometry": {"about": "A bond here is a distance within 0.4 Å of the sum of two covalent radii, or 0.3 Å with H.", "binding": "3 of its Cl are each bonded to 1 Ta of the surface; its B is bonded to 1 C of the surface.", "bonds_to_the_surface": {"adsorbate Cl (which had bonds to 1 B) to surface Ta (which had 5 C among its neighbours)": {"ang": [2.54, 2.77, 2.78], "bond_index_ICOBI": [0.37, 0.25, 0.24]}, "adsorbate B (which had bonds to 3 Cl) to surface C (which had bonds to 5 Ta)": {"ang": [1.57], "bond_index_ICOBI": [1.04]}}, "height_of_its_lowest_B_over_the_outermost_C_and_Ta_ang": 1.8, "its_most_changed_bonds_free_and_adsorbed_ang": {"B–Cl": [[1.739, 2.019], [1.739, 1.91], [1.739, 1.908]]}, "angles_free_and_adsorbed_deg": {"at its bonded B": [[120.0, 120.0, 120.0], [99.6, 99.6, 114.2]]}, "largest_move_in_the_slab_but_for_H_ang": {"C": 0.16}, "shortest_distance_to_its_periodic_images_ang": 8.23}, "parts_of_the_energy_eV": {"straining_the_slab": 0.48, "straining_the_adsorbate": 2.95, "joining_the_two_in_those_shapes": -5.67}, "rVV10's_term_within_the_whole_eV": -0.5, "bader_charges_e": {"net_on_the_adsorbate's_atoms": -0.12, "at_its_closest_bonds_before_and_after": {"adsorbate B (which had bonds to 3 Cl)": [2.12, 1.93], "surface C (which had bonds to 5 Ta)": [-1.88, -2.22], "adsorbate Cl (which had bonds to 1 B)": [-0.71, -0.65], "surface Ta (which had 5 C among its neighbours)": [1.98, 2.05]}}, "dipole_of_the_free_adsorbate_debye": 0.0, "work_function_clean_and_covered_eV": [3.62, 4.04], "d_band_centre_of_the_clean_site_from_the_fermi_level_eV": {"Ta": 0.38}, "vibrations": {"about": "Harmonic and unscaled. The slab is fixed but for atoms bonded to the adsorbate (unless 6.5 or more times as heavy as their partner), so some modes are partly the slab's. The zero-point change is with all of it fixed. The adsorbed list has only modes with over 12% of their kinetic energy on the adsorbate. Modes against the surface are rough, and those under 100 cm⁻¹ aren't listed.", "free_per_cm": [956, 953, 471, 455, 254, 254], "adsorbed_per_cm": [905, 598, 552, 532, 487, 397, 294, 253, 249, 207, 190, 173, 137, 127], "change_of_zero_point_energy_on_adsorption_eV": 0.0}, "other_relaxed_structures": [{"binding": "Its B is bonded to 1 Ta of the surface; 2 of its Cl are each bonded to 1 Ta of the surface.", "closest_bonds": ["adsorbate B (which had bonds to 3 Cl) to surface Ta (which had 5 C among its neighbours), 2.39 Å", "adsorbate Cl (which had bonds to 1 B) to surface Ta (which had 5 C among its neighbours), 2.64 Å"], "energy_from_the_same_zero_eV": -1.43}], "structure": {"about": "In Å, from the slab's nearest atom, with z along the outward normal.", "cell_ang": [[11.354, 0.0, 0.0], [0.0, 11.354, 0.0], [0.0, 0.0, 28.0]], "adsorbate": ["B -0.23 -0.05 1.55", "Cl 0.09 1.65 2.37", "Cl 0.71 -1.50 2.37", "Cl -2.09 -0.41 2.24"], "nearest_atoms_of_the_slab": ["C 0.00 0.00 0.00", "Ta -2.27 -0.45 -0.29", "Ta 0.47 -2.27 -0.29", "Ta -0.42 2.28 -0.29", "Ta 2.27 0.44 -0.35", "C 1.78 2.62 -0.21", "C 2.64 -1.75 -0.21", "C -2.62 1.76 -0.20", "C -1.75 -2.63 -0.20", "C -4.38 -0.88 -0.17", "C 0.89 -4.38 -0.13", "C -0.86 4.38 -0.13"]}}, "as_the_other_functionals_relaxed_it": {"rev-vdW-DF2": {"lattice_longer_by_percent": 0.2, "bond_from_its_Cl_to_Ta_ang": 2.55}}, "orbital_levels_from_the_vacuum_eV": {"about": "An empty level within 1.2 eV of the vacuum is left out.", "r²SCAN+rVV10": {"free_adsorbate": {"highest_filled": -8.0, "lowest_empty": -2.4}}}, "runs_below": "They are those on the slab with its adsorbate, and any that ran out of memory. The references' had like inputs, and are left out with their warnings. The first steps were stopped after six on purpose, which the DFT code can call a failure.", "run_times": ["run in the DFT code that needed more memory, 10 runs: 198 to 1,696 s each on 8 vCPUs (AMD EPYC, Intel Xeon).", "relaxations with a learned potential, and not DFT (108 atoms): 14 s on one shared H100.", "search for poses with the learned potential PET-MAD-S 1.6.0 and D3 (108 atoms): 699 s on 16 vCPUs (AMD EPYC).", "r²SCAN+rVV10 first steps from several poses in the DFT code, 2 runs (108 atoms): 1,365 to 2,038 s each on 16 vCPUs (Intel Xeon).", "r²SCAN+rVV10 forces at displaced structures, for vibrations, in the DFT code (108 atoms): 8,888 s on 16 vCPUs (AMD EPYC).", "run in the DFT code that needed more memory, 2 runs: 1,118 to 1,360 s each on 16 vCPUs (AMD EPYC, Intel Xeon).", "r²SCAN+rVV10 single point (108 atoms): 776 s on 32 vCPUs (AMD EPYC).", "r²SCAN+rVV10 single point (108 atoms): 1,006 s on 16 vCPUs (Intel Xeon).", "rev-vdW-DF2 relaxation (108 atoms): 416 s on 16 vCPUs (Intel Xeon).", "rev-vdW-DF2 single point (108 atoms): 340 s on 16 vCPUs (Intel Xeon).", "vdW-DF2 relaxation (108 atoms): 1,294 s on 16 vCPUs (Intel Xeon).", "vdW-DF2 single point (108 atoms): 359 s on 16 vCPUs (Intel Xeon)."]}